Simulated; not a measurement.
{"formula": "Ca3Cu6As5", "space_group": "Pmmn", "property": "electric field gradients and quadrupole couplings", "method": {"name": "r²SCAN", "program": "dft", "known_error": "In our tests on 74 crystals, 83 quadrupole couplings of various elements lay typically 10% from the measured ones, and within 25% four times in five, though small ones can be far off."}, "notes": ["The gradients are for atoms at rest. Vzz is the tensor's principal value of largest size. A coupling is the size of eQVzz/h, for the isotope's tabulated quadrupole moment Q (Stone, IAEA, INDC(NDS)-0833, 2021). A site's number counts its element's sites in the structure's order."], "caution": "Some of these results are doubtful; see the notes after them.", "structure": {"origin_choice": 2, "cell": {"a": 3.97, "b": 12.086, "c": 10.2}, "sites": [["Ca", "2a", 0.25, 0.25, 0.2453], ["Ca", "4e", 0.25, 0.5882, 0.25], ["Cu", "2b", 0.25, 0.75, 0.499], ["Cu", "2b", 0.25, 0.75, 0.9929], ["Cu", "4e", 0.25, 0.0831, 0.0027], ["Cu", "4e", 0.25, 0.5699, 0.6175], ["As", "2a", 0.25, 0.25, 0.8657], ["As", "4e", 0.25, 0.1188, 0.5135], ["As", "4e", 0.25, 0.5806, 0.8537]], "relaxed_in": "r²SCAN", "starting_structure": "a calculated one from the Alexandria database"}, "values": {"sites": {"Ca1": {"Vzz_1e21_V_per_m2": 0.37, "asymmetry": 0.51, "isotope": "43Ca", "quadrupole_coupling_size_MHz": 0.366, "highest_NQR_line_MHz": 0.076}, "Ca2": {"Vzz_1e21_V_per_m2": 0.93, "asymmetry": 0.8, "isotope": "43Ca", "quadrupole_coupling_size_MHz": 0.919, "highest_NQR_line_MHz": 0.184}, "Cu1": {"Vzz_1e21_V_per_m2": 4.66, "asymmetry": 0.34, "Vzz_axis": "along c", "isotope": "63Cu", "quadrupole_coupling_size_MHz": 24.8, "highest_NQR_line_MHz": 12.6}, "Cu2": {"Vzz_1e21_V_per_m2": -1.65, "asymmetry": 0.26, "Vzz_axis": "along a", "isotope": "63Cu", "quadrupole_coupling_size_MHz": 8.8, "highest_NQR_line_MHz": 4.45}, "Cu3": {"Vzz_1e21_V_per_m2": -0.81, "asymmetry": 0.47, "Vzz_axis": "at 20° to its shortest bond (to As)", "isotope": "63Cu", "quadrupole_coupling_size_MHz": 4.31, "highest_NQR_line_MHz": 2.24}, "Cu4": {"Vzz_1e21_V_per_m2": -2.48, "asymmetry": 0.61, "Vzz_axis": "towards a neighbouring As", "isotope": "63Cu", "quadrupole_coupling_size_MHz": 13.2, "highest_NQR_line_MHz": 6.99}, "As1": {"Vzz_1e21_V_per_m2": -2.67, "asymmetry": 0.49, "isotope": "75As", "quadrupole_coupling_size_MHz": 20.0, "highest_NQR_line_MHz": 10.4}, "As2": {"Vzz_1e21_V_per_m2": -14.0, "asymmetry": 0.7, "isotope": "75As", "quadrupole_coupling_size_MHz": 105, "highest_NQR_line_MHz": 56.6}, "As3": {"Vzz_1e21_V_per_m2": 2.61, "asymmetry": 0.21, "isotope": "75As", "quadrupole_coupling_size_MHz": 19.6, "highest_NQR_line_MHz": 9.89}}}, "ground_state": {"method": "r²SCAN", "program": "dft", "energy_above_hull_meV_per_atom": 8, "magnetic_order": "none"}, "notes_on_the_results": {"notes": ["At Cu3, a coarser mesh of k-points changes the gradient by 6%.", "By Löwdin's projections, Cu1's d orbitals hold 9.74 electrons, and dxy + dx²−y² − (dxz + dyz)/2 − dz² is −0.10, with z along the axis of Vzz; Cu2's d orbitals hold 9.74 electrons, and dxy + dx²−y² − (dxz + dyz)/2 − dz² is −0.01, with z along the axis of Vzz; Cu4's d orbitals hold 9.73 electrons, and dxy + dx²−y² − (dxz + dyz)/2 − dz² is 0.00, with z along the axis of Vzz. These counts move charge from anions to cations, so they compare only between sites with like neighbours, and to about 0.03 electron. A positive imbalance makes Vzz more positive, but uneven p orbitals, which aren't counted, often outweigh it.", "At Ca1, Ca2, As1, As2 and As3, a coarser mesh of k-points may change the gradient by up to a quarter, or by 0.04 × 10²¹ V/m² where it is small."]}, "run_times": {"this_property": ["r²SCAN single point with electric field gradients, 2 runs (28 atoms): 75 s (216 k-points) and 1.9 min (108 k-points) on 16 vCPUs (Intel Xeon).", "r²SCAN single point (28 atoms, 192 k-points): 96 s on 16 vCPUs (Intel Xeon).", "Together these used 76 vCPU-minutes."]}}